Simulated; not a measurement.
{"formula": "RbScF4", "space_group": "Cmcm", "property": "band gap", "method": {"name": "HSE06, without phonons or spin–orbit coupling, but for the values that name the coupling", "program": "dft"}, "structure": {"cell": {"a": 4.12, "b": 16.328, "c": 6.301}, "sites": [["Rb", "4c", 0, 0.3239, 0.25], ["Sc", "4c", 0, 0.0824, 0.25], ["F", "4a", 0, 0, 0], ["F", "4c", 0, 0.5754, 0.25], ["F", "8f", 0, 0.1691, 0.0362]], "relaxed_in": "r²SCAN", "starting_structure": "a calculated one from the Alexandria database"}, "values": {"band_gap_eV": 8.69, "gap_type": "direct", "valence_top_at": "Γ", "conduction_bottom_at": "Γ", "least_direct_gap_eV": 8.69, "band_gap_with_spin_orbit_eV": 8.69}, "ground_state": {"method": "r²SCAN", "program": "dft", "energy_above_hull_meV_per_atom": 19, "band_gap_eV": 6.91, "magnetic_order": "none"}, "notes_on_the_results": {"notes": ["Spin–orbit coupling doesn't change the gap in r²SCAN on this structure, and so is taken not to change HSE06's.", "The remaining notes are on the crystal's structure and ground state.", "Another structure of this formula, one from the Materials Project in space group Cmcm too but with its atoms arranged differently, lies 11 meV per atom below the crystal."], "on_the_method": {"known_error": "In our tests on 19 halides to which it gave over 6 eV, HSE06 was 2 eV narrower than the measured gap on average."}}, "run_times": {"this_property": ["HSE06 single point with band energies (12 atoms, 36 k-points, bands at 3 k-points): 11 s on 16 vCPUs (Intel Xeon).", "r²SCAN+SOC single point with band energies (12 atoms, 48 k-points, with a search for the band edges over many further k-points): 8 s on 16 vCPUs (Intel Xeon).", "Together these used 5.1 vCPU-minutes.", "Of these, the runs added for a study of the band edges with spin–orbit coupling (methods run: r²SCAN+SOC) used 2.1 vCPU-minutes.", "A calculation may also rest on runs that weren't added for it."]}}